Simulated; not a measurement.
{"formula": "MgCu2", "space_group": "Fd-3m", "property": "the bulk modulus, at the volume where the RPA's energy is least", "method": {"name": "the RPA on the bulk modulus, starting from the crystal as relaxed in r²SCAN", "program": "our DFT code", "by_quantity": ["bulk modulus: RPA"], "in_general": "Exact exchange plus correlation in the random-phase approximation (RPA), on r²SCAN's orbitals, at five volumes, without vibrations. The ground state's own method gives the curve's shape. Against measurements listed by Goldzak et al. (2022) and Levämäki et al. (2014), it missed on average by 2% for seven simple insulators, 4% for ten nonmagnetic transition metals and 7% for five soft metals. r²SCAN missed by 3, 8 and 6%. VASP gives the exchange and correlation energies, or our DFT code for a soft metal, and in a check the other repeats them. Our own scripts choose the cells, combine and extrapolate the runs, and fit the curve.", "caveats": ["The error is judged from the energies' scatter and their changes with the settings, and from the error of the volume, on which a modulus depends steeply. It leaves out the RPA's own error."]}, "notes": ["Our DFT code calculated the energy by the RPA, with exact exchange, on r²SCAN's orbitals, at 11.49, 12.70, 14.03, 15.51 and 17.14 Å³ per atom.", "The error is judged from the energies' scatter and their changes with the settings, and from the error of the volume, on which a modulus depends steeply. It leaves out the RPA's own error. The calculations went as far as 64 k-points."], "values": {"bulk_modulus_by_the_RPA_in_GPa": 95}, "structure": {"origin_choice": 2, "cell": {"a": 6.957}, "sites": [["Mg", "8a", 0.125, 0.125, 0.125], ["Cu", "16d", 0.5, 0.5, 0.5]], "relaxed_in": "r²SCAN", "starting_structure": "a measured one from the Crystallography Open Database"}, "notes_on_the_results": {"notes": ["Bulk modulus by the RPA: 95 ± 5 GPa, at zero pressure and without vibrations. That is at 14.38 Å³ per atom, where its energy is least.", "From the same cells r²SCAN gives 104 GPa, at its own 14.03 Å³ per atom, and 93 at the RPA's volume.", "At those volumes the RPA's energy lies 261, 72, 0, 21 and 111 meV per atom above the lowest of them, and r²SCAN's figures are 216, 49, 0, 42 and 153.", "r²SCAN's curve is scaled and tilted to fit the RPA's energies, which scatter about it by 0.4 meV per atom. The symmetry is kept, so nothing here tests whether the crystal is stable."], "on_the_method": {"uncertainty_of_the_calculation": {"bulk modulus": "4.7 GPa"}}}, "run_times": {"this_calculation": ["Our DFT code, r²SCAN relaxation in a fixed cell, 5 runs (6 atoms, 1,024 k-points, 1 step): 5 to 8 s each on 4 vCPUs (AMD EPYC), summing to 34 s.", "Our DFT code, RPA@r²SCAN total energy at reduced cutoffs with its ground state, 5 runs (6 atoms, 3×3×3 k-mesh, 200 eV response cutoff): from 3.0 min (191 empty bands) to 7.4 min (233 empty bands) on 16 vCPUs, summing to 25 min.", "Our DFT code, RPA@r²SCAN total energy at reduced cutoffs with its ground state, 5 runs (6 atoms, 4×4×4 k-mesh, 200 eV response cutoff): from 8.3 min (173 empty bands) to 20 min (211 empty bands) on 32 vCPUs, summing to 65 min.", "Our DFT code, r²SCAN single point, 5 runs (6 atoms, 13×13×13 k-mesh, 800 eV cutoff): 10 to 16 s each on 4 vCPUs (AMD EPYC), summing to 65 s.", "Our DFT code, RPA@r²SCAN total energy with its ground state, 2 runs (6 atoms, 3×3×3 k-mesh, 400 eV response cutoff): 7.6 min (443 empty bands) and 9.8 min (489 empty bands) on 16 vCPUs (Intel Xeon).", "Our DFT code, RPA@r²SCAN total energy with its ground state, 3 runs (6 atoms, 3×3×3 k-mesh, 400 eV response cutoff): from 3.5 min (598 empty bands) to 6.1 min (660 empty bands) on 32 vCPUs, summing to 14 min.", "Together these used 53 vCPU-hours."]}}